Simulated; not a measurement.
{"formula": "Ge(SeO3)2", "space_group": "Pa-3", "property": "thermal expansion", "method": {"name": "the quasi-harmonic approximation to first order (Grüneisen's relation), by finite displacements in r²SCAN", "program": "The DFT code for the forces and stresses, with our own scripts for the phonons and their sums", "known_error": "In our test of r²SCAN on 31 insulators without moments, mostly simple and all bonded in three dimensions, the mean coefficient near 300 K was typically 9% from the measured one, and nine in ten were within 20%."}, "notes": ["The phonons are frozen waves at 2 special wavevectors, in supercells of up to 72 atoms, with the crystal pulled and pushed by up to 0.8%.", "The modes and the stiffness are kept as at 0 K, so above 300 K a real crystal's coefficient usually rises further than these do.", "The full quasi-harmonic approximation, which lets the crystal soften as it swells and here, as a simplification, takes each frequency as a straight line in the strain, tends to overshoot in insulators.", "The listed modes are at the volume of 0 K, and their Grüneisen parameters are for pressure from all sides. A single mode's is less sure than a group's, above all at a low frequency.", "Left out are defects, melting and other changes of phase, and any anharmonicity beyond the modes' shift with strain.", "A mean coefficient is over the directions, and at one temperature unless a range is named. The bulk moduli are Reuss's bound. Those at 0 and 300 K are the static lattice's at those temperatures' volumes, so they have only the softening that comes from swelling. The modes are grouped by frequency, and their Grüneisen parameters are weighted by heat capacity. Those, the thermal pressures and any compliances are at the volume of 0 K with zero-point motion, and the mean coefficient is the thermal pressure over three times the modulus there.", "The remaining notes are on the crystal's structure and ground state.", "The gap in r²SCAN is typically 20 to 30% too narrow, by our tests."], "caution": "The crystal's structure or ground state is in some doubt; see the notes after the results.", "structure": {"cell": {"a": 7.799}, "sites": [["Ge", "4a", 0, 0, 0], ["Se", "8c", 0.3297, 0.3297, 0.3297], ["O", "24d", 0.0279, 0.7384, 0.4699]], "relaxed_in": "r²SCAN", "starting_structure": "a calculated one from the Materials Project"}, "values": {"mean_linear_expansion_at_300_K_1e-6_per_K": 8.2, "mean_linear_expansion_by_temperature_1e-6_per_K": {"100 K": 3.3, "200 K": 6.4, "300 K": 8.2, "400 K": 9.3, "500 K": 9.8, "700 K": 10.4, "1000 K": 10.7, "1300 K": 10.9}, "mean_linear_expansion_from_300_to_1000_K_1e-6_per_K": 10.1, "fully_quasi_harmonic_expansion_at_300_K_1e-6_per_K": 8.4, "mean_gruneisen_parameter_at_300_K": 0.67, "mean_frequency_by_third_of_the_modes_cm-1": {"lowest": 144, "middle": 353, "highest": 701}, "gruneisen_parameter_by_third_of_the_modes": {"lowest": 0.6, "middle": 0.7, "highest": 0.6}, "part_of_mean_expansion_by_third_of_the_modes_1e-6_per_K": {"lowest": 3.5, "middle": 3.2, "highest": 1.5}, "thermal_pressure_at_300_K_MPa_per_K": 1.5, "zero_point_swelling_percent_of_volume": 0.9, "volume_at_300_K_Å3_per_atom": 13.35, "density_at_300_K_g_per_cm3": 4.51, "static_bulk_modulus_GPa": 63, "bulk_modulus_at_0_K_GPa": 61, "bulk_modulus_at_300_K_GPa": 60, "heat_capacity_at_constant_pressure_at_300_K_J_per_K_mol_atoms": 18.1, "specific_heat_at_300_K_J_per_g_K": 0.5, "calculated_wavevectors": [{"at": "X", "percent_of_zone": 50.0, "modes_as_cm-1_and_gruneisen_parameter": [[52, 0.5], [52, 0.5], [71, 0.7], [71, 0.7], [74, 0.6], [74, 0.6], [87, 0.9], [87, 0.9], [89, -0.2], [89, -0.2], [123, 1.0], [123, 1.0], [131, 1.0], [131, 1.0], [132, 0.6], [132, 0.6], [133, 0.9], [133, 0.9], [139, 0.8], [139, 0.8], [156, 0.7], [156, 0.7], [167, 0.3], [167, 0.3], [173, 0.38], [173, 0.38], [195, 0.76], [195, 0.76], [199, 0.73], [199, 0.73], [211, 0.74], [211, 0.74], [230, 0.6], [230, 0.6], [236, 0.55], [236, 0.55], [249, 0.58], [249, 0.58], [255, 0.61], [255, 0.61], [274, 0.48], [274, 0.48], [275, 0.75], [275, 0.75], [278, 0.7], [278, 0.7], [293, 0.5], [293, 0.5], [297, 0.46], [297, 0.46], [308, 0.67], [308, 0.67], [313, 0.58], [313, 0.58], [322, 0.69], [322, 0.69], [334, 0.79], [334, 0.79], [338, 0.54], [338, 0.54], [447, 0.9], [447, 0.9], [455, 0.95], [455, 0.95], [473, 1.05], [473, 1.05], [473, 1.1], [473, 1.1], [479, 1.04], [479, 1.04], [486, 0.97], [486, 0.97], [505, 1.13], [505, 1.13], [505, 1.14], [505, 1.14], [572, 0.67], [572, 0.67], [580, 0.63], [580, 0.63], [604, 0.76], [604, 0.76], [605, 0.76], [605, 0.76], [666, 0.68], [666, 0.68], [680, 0.61], [680, 0.61], [703, 0.53], [703, 0.53], [703, 0.58], [703, 0.58], [724, 0.47], [724, 0.47], [725, 0.52], [725, 0.52], [823, 0.37], [823, 0.37], [826, 0.31], [826, 0.31], [840, 0.33], [840, 0.33], [848, 0.31], [848, 0.31], [859, 0.25], [859, 0.25], [866, 0.27], [866, 0.27]]}, {"at": "M", "percent_of_zone": 50.0, "modes_as_cm-1_and_gruneisen_parameter": [[52, 0.1], [52, 0.1], [52, 0.1], [52, 0.1], [94, 0.9], [94, 0.9], [94, 0.9], [94, 0.9], [102, 0.9], [102, 0.9], [102, 0.9], [102, 0.9], [120, 0.8], [120, 0.8], [120, 0.8], [120, 0.8], [153, 0.7], [153, 0.7], [153, 0.7], [153, 0.7], [162, 0.7], [162, 0.7], [162, 0.7], [162, 0.7], [175, 0.58], [175, 0.58], [175, 0.58], [175, 0.58], [205, 0.65], [205, 0.65], [205, 0.65], [205, 0.65], [233, 0.53], [233, 0.53], [233, 0.53], [233, 0.53], [253, 0.58], [253, 0.58], [253, 0.58], [253, 0.58], [266, 0.58], [266, 0.58], [266, 0.58], [266, 0.58], [290, 0.56], [290, 0.56], [290, 0.56], [290, 0.56], [297, 0.62], [297, 0.62], [297, 0.62], [297, 0.62], [324, 0.69], [324, 0.69], [324, 0.69], [324, 0.69], [337, 0.61], [337, 0.61], [337, 0.61], [337, 0.61], [459, 1.04], [459, 1.04], [459, 1.04], [459, 1.04], [472, 0.99], [472, 0.99], [472, 0.99], [472, 0.99], [486, 1.11], [486, 1.11], [486, 1.11], [486, 1.11], [491, 1.04], [491, 1.04], [491, 1.04], [491, 1.04], [574, 0.62], [574, 0.62], [574, 0.62], [574, 0.62], [607, 0.78], [607, 0.78], [607, 0.78], [607, 0.78], [683, 0.62], [683, 0.62], [683, 0.62], [683, 0.62], [701, 0.57], [701, 0.57], [701, 0.57], [701, 0.57], [719, 0.49], [719, 0.49], [719, 0.49], [719, 0.49], [820, 0.34], [820, 0.34], [820, 0.34], [820, 0.34], [846, 0.33], [846, 0.33], [846, 0.33], [846, 0.33], [863, 0.26], [863, 0.26], [863, 0.26], [863, 0.26]]}]}, "measured": ["Measured: density 4.64 g/cm³ (β, cubic, single crystal, X-ray density from lattice parameters)."], "ground_state": {"method": "r²SCAN", "program": "dft", "energy_above_hull_meV_per_atom": 5, "magnetic_order": "none"}, "notes_on_the_results": {"notes": ["As a check, a set that samples the zone more coarsely (one special wavevector, in a supercell of 72 atoms) gives a mean coefficient of 8.2 × 10⁻⁶/K and a mean Grüneisen parameter of 0.67, both at 300 K. Both sets were chosen by the learned potentials PET-MAD and PET-OMat, which give 6.9 and 7.5 × 10⁻⁶/K for the mean coefficient at 300 K, on structures that the potentials relaxed and DFT didn't.", "In the coarser set of wavevectors, the Grüneisen parameters of the groups of modes differ by up to 0.01, and their mean frequencies by up to 1%.", "Modes with a negative Grüneisen parameter cancel under 1% of what the rest adds to the mean coefficient. In the coarser set that share is 1%.", "In DFT the crystal has no imaginary mode at the wavevectors that were calculated for these numbers, near the volume that zero-point motion gives it. It is stable throughout the zone in the learned potentials PET-MAD and PET-OMat, on structures that the potentials relaxed and DFT didn't. But in the learned potential PET-OMAD, which relaxes the structure in place of DFT, the crystal has an imaginary mode of 52i cm⁻¹ at rest or under a slight strain. None of the distortions that DFT tried, which a separate search in learned potentials chose and which were frozen in with nothing relaxed, lowers its energy by as much as 0.3 meV per atom. If it has a very soft mode after all, so few wavevectors miss what that adds.", "A separate calculation of its harmonic spectrum, by frozen waves, found no imaginary mode at its own wavevectors.", "The remaining notes are on the crystal's structure and ground state.", "The crystal lies 5 meV per atom above another structure of this formula, one from the Materials Project in space group P2_1/c."]}, "run_times": {"this_property": ["The learned potential PET-OMAD, relaxation, and quasi-harmonic phonons in supercells (36-atom unit cell): 1.9 min on 16 vCPUs (AMD EPYC).", "The learned potential PET-MAD, relaxation, and quasi-harmonic phonons in supercells (36-atom unit cell): 2.4 min on 16 vCPUs (Intel Xeon).", "The learned potential PET-OMat, relaxation, and quasi-harmonic phonons in supercells (36-atom unit cell): 90 s on 16 vCPUs (Intel Xeon).", "The learned potential PET-MAD, search for soft phonons and shears in small supercells, with nothing relaxed (36-atom unit cell, 4 irreducible q-points): 51 s on 4 vCPUs (AMD EPYC).", "The learned potential PET-OMat, search for soft phonons and shears in small supercells, with nothing relaxed (36-atom unit cell, 4 irreducible q-points): 50 s on 4 vCPUs (AMD EPYC).", "r²SCAN single point, 62 runs: from 9 s (36 atoms, 5×5×5 k-mesh) to 48 s (72 atoms, 8 k-points) on 16 vCPUs, summing to 22 min.", "r²SCAN single point, 14 runs (36 atoms, 54 k-points): 20 to 39 s each on 4 vCPUs (Intel Xeon), summing to 5.7 min.", "Together these used 8.1 vCPU-hours."]}}